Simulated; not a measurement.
{"formula": "Rb2NaMgF6", "space_group": "Fm-3m", "property": "orbital make-up of the electronic states", "method": {"name": "r²SCAN, with Löwdin's projections of the states", "program": "our DFT code", "known_error": "In our tests on 61 crystals, our DFT code and VASP agreed within 0.05 eV on a centre and 1 point on a share nine times in ten, but another choice of orbitals often changes a share by 10 to 60% of itself, and typically moves a centre by 0.1 eV, or by 0.3 for an early metal's d and 0.7 for a metal's p."}, "notes": ["Our DFT code projects the states on free atoms' orbitals, made orthogonal by Löwdin's method, and our own script averages over energy, so counts and shares are approximate.", "A shell's centre is the mean energy of the middle 80% of its filled states, over all its element's atoms, and its marks are the means around their 10% and 90% points. Its count includes its share of the bonds, so a formally empty shell has one too.", "What a shell has below the lowest energy that is counted, as in the 2s bands of N, O and F, is left out, so its count can be short.", "Energies are from the Fermi level, and states are counted down to −12 eV, or −17 for Rb 4p. A shell may have gaps between its marks, so its centre is a mean and needn't be a level. Weight in a distant band can pull a mark far out, and the centre too.", "Densities of states are of both spins, and are converged to about 5%, except beside narrow peaks and in dips. Those at the Fermi level are averaged over about 0.1 eV, so beside a steep edge they take in its tail.", "The empty d shell of Rb isn't projected on, though those of Ca, Sr and Ba are. So the other atoms' figures take in part of that weight, and can read up to about a fifth higher than they would beside one of those three.", "The rest of the states lies in shells that aren't named, such as most elements' outer s, or in no orbital, as between the atoms. Most metals' empty p shells aren't projected on, so their neighbours' counts and shares take in part of that weight.", "These states are calculated without spin–orbit coupling, which would split Rb 4p.", "The remaining notes are on the crystal's structure and ground state.", "r²SCAN can give a metal moments that are too large, or that the real one lacks, and can choose the wrong order."], "caution": "The crystal's structure or ground state is in some doubt; see the notes after the results.", "structure": {"cell": {"a": 8.457}, "sites": [["Rb", "8c", 0.25, 0.25, 0.25], ["Na", "4a", 0, 0, 0], ["Mg", "4b", 0.5, 0.5, 0.5], ["F", "24e", 0.2668, 0, 0]], "relaxed_in": "r²SCAN", "starting_structure": "a calculated one from the Alexandria database"}, "values": {"filled_shells": {"Rb 4p": {"electrons_per_atom": 6.0, "centre_eV": -6.55, "lower_mark_eV": -6.7, "upper_mark_eV": -6.4}, "F 2p": {"electrons_per_atom": 5.7, "centre_eV": -0.98, "lower_mark_eV": -2.0, "upper_mark_eV": -0.3}}, "states_at_the_fermi_level_per_eV_per_atom": 0.97, "mean_states_per_eV_per_atom_in_ranges_from_the_fermi_level": {"−1.5 to 0 eV": 1.79, "−0.3 to 0 eV": 1.26, "0 to 0.3 eV": 0.35, "0 to 1.5 eV": 0.07}, "shares_at_the_fermi_level_percent": {"F 2p": 99, "the rest": 1}, "states_at_the_fermi_level_per_eV_per_atom_of_its_element": {"F 2p": 1.61}}, "ground_state": {"method": "r²SCAN", "program": "our DFT code", "energy_above_hull_meV_per_atom": 38, "magnetic_order": "ferromagnetic", "kind_of_order_is_decided_in_this_method": false}, "notes_on_the_results": {"notes": ["Within 1.5 eV of the Fermi level the density of states, per eV and atom and averaged over about 0.1 eV, is highest (2.90) at −0.55 eV. It stays above half of that from −1.13 to −0.33 eV. Within 1.5 eV of the Fermi level it is lowest (0.000) at the upper end of that range.", "The remaining notes are on the crystal's structure and ground state.", "The magnetic order is undecided, since the lowest states are too close to rank with confidence.", "The crystal's carriers and moments are those of holes in its anions' p bands. A functional without exact exchange spreads such holes too far, and so can a hybrid on the same symmetric structure. A real crystal would probably trap them, on single anions or in bonds between two, and not be a magnetic metal."]}, "run_times": {"this_property": ["Our DFT code, r²SCAN single point with density of states (10 atoms, 7×7×7 k-mesh, 14×14×14 k-mesh for the density of states, spin-polarised): 13 s on 16 vCPUs (Intel Xeon)."]}}